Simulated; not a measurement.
{"material": "amorphous As₂₃Se₆₁Te₁₆", "family": "selector and phase-change alloys", "design": {"base": "Se", "second": "Te", "second_percent": 16, "third": "As", "third_percent": 23, "fourth": null, "fourth_percent": 0}, "nominal_atomic_percent": {"As": 23.0, "Se": 61.0, "Te": 16.0}, "method": "One cell of this glass, which learned potentials quenched from the melt and DFT then relaxed. One cell's values scatter about the glass's. The melts were cooled under a load, which was chosen to bring six trial glasses near their measured densities. So fast a quench leaves more disorder than a real glass has, and the composition may really crystallise or unmix. VASP then calculated the cells in r²SCAN+rVV10 at one k-point, without spin. A cell counts as relaxed if no force is over 0.15 eV/Å. A learned potential proposes how the ions follow a strain or a field, and directions in which it slides are pinned. That can leave one cell's modulus a fifth too high. The moduli are Voigt's averages, an upper bound. Neighbours are counted within 0.4 Å of the sum of their covalent radii but not across four-membered rings, and their means are over the atoms. The mean bond length averages each kind of bond's median. The formation energy is from the elements' crystals and molecules, whose runs had their own cutoff and k-meshes, with no correction. The electrons' responses are plain r²SCAN's. The spectrum is of independent electrons on a finer mesh, with the empty bands raised by HSE06's shift. Tauc's line is fitted where α is 100,000 to 400,000 per cm. The index is at 1550 nm, from that spectrum alone. The index leaves out the defects' absorption, below the Tauc gap or under 0.25 eV in r²SCAN. A nearly gapless cell's index can be a fifth from the others'.", "check_against_measurements": {"summary": "Against measurements on chalcogenide films and glasses, this method's mean error, and its root-mean-square error in a change, were: density 3% low and 4% (32 cases, and 1 with no value); Young's modulus 14% low and 20% (32 cases); index 7% high and 11% (18 cases); dielectric constant κ 4% high and 24% (8 cases, and 2 with no value); Tauc gap 22% low and 29% (27 cases). Over amorphous materials of all sorts, they were 1% high and 2% for 50 bond lengths, and 1% high and 13% for 53 coordination numbers. Between like materials the Tauc gap did no better than predicting no change. There were too few cases to judge dielectric constant κ. No formation energy or thermal conductivity was compared.", "properties": {"density": {"bar": "met", "least_change_taken_as_resolved": "10%"}, "Young's modulus": {"bar": "missed, with an error in a change of 20%, against a bar of 13% and 44% for predicting no change", "least_change_taken_as_resolved": "22%"}, "refractive index": {"bar": "missed, with an error in a change of 11%, against a bar of 3.5% and 22% for predicting no change", "least_change_taken_as_resolved": "13%"}, "mean bond length": {"bar": "missed, with an error in a change of 2.7% among films, against a bar of 2% and 22% for predicting no change", "least_change_taken_as_resolved": "4%"}, "mean coordination number": {"bar": "missed, with an error in a change of 13% (15% among films), against a bar of 10% and 69% for predicting no change", "least_change_taken_as_resolved": "17%"}}, "failed": {"Tauc gap, between like materials": "an error in a change of 29%, against a bar of 9% and 24% for predicting no change"}}, "atoms_in_the_cell": {"As": 22, "Se": 60, "Te": 16}, "density_g_per_cm3": 4.696, "youngs_modulus_gpa": 16.302, "mean_coordination": 2.265, "mean_bond_length_angstrom": 2.481, "formation_energy_ev_per_atom": 0.02, "bulk_modulus_gpa": 13.959, "shear_modulus_gpa": 6.244, "failures": [], "structure_from_the_learned_potential": {"cubic_cell_side_angstrom": 14.408, "positions_angstrom": {"As": [[12.984, 3.613, 2.02], [8.304, 7.825, 1.529], [6.835, 3.58, 11.287], [14.286, 10.508, 3.487], [4.438, 4.923, 14.337], [7.772, 9.019, 4.905], [6.403, 11.035, 2.494], [3.299, 1.174, 5.46], [10.489, 11.543, 6.713], [12.037, 4.309, 8.148], [9.095, 2.498, 8.581], [6.69, 11.378, 9.834], [2.308, 13.118, 2.183], [5.446, 11.263, 13.403], [0.57, 6.463, 7.316], [14.083, 8.447, 11.556], [14.008, 5.708, 4.077], [10.928, 0.54, 6.169], [4.537, 7.71, 6.176], [5.429, 13.244, 7.153], [10.855, 2.956, 4.38], [11.741, 7.914, 2.861]], "Se": [[9.571, 13.877, 14.364], [3.097, 1.615, 7.844], [13.332, 6.183, 9.051], [5.491, 7.434, 3.084], [10.332, 5.745, 7.115], [10.893, 12.974, 4.802], [8.561, 6.989, 3.815], [3.692, 9.795, 5.218], [10.44, 8.284, 11.941], [4.66, 11.368, 8.422], [0.034, 12.394, 1.996], [13.394, 3.542, 6.412], [8.615, 5.038, 10.65], [5.943, 12.863, 11.632], [5.505, 1.478, 2.206], [5.531, 4.411, 7.025], [4.936, 4.955, 10.652], [2.446, 13.262, 14.17], [9.01, 1.718, 3.33], [0.91, 1.215, 11.888], [6.248, 9.232, 10.788], [13.89, 7.11, 2.04], [14.136, 11.856, 5.546], [3.599, 13.195, 5.592], [3.293, 3.978, 7.58], [3.647, 7.865, 8.49], [6.879, 2.017, 9.426], [7.352, 12.801, 3.883], [8.578, 10.229, 1.695], [11.901, 11.363, 13.104], [12.817, 10.677, 7.052], [12.352, 6.855, 12.251], [12.691, 3.015, 14.113], [8.781, 0.452, 7.277], [10.64, 1.831, 11.517], [6.79, 8.142, 6.925], [1.721, 1.081, 2.428], [3.346, 10.167, 1.218], [5.713, 4.428, 4.675], [12.219, 1.503, 2.953], [6.248, 12.7, 0.744], [11.961, 0.03, 8.291], [9.789, 11.144, 9.803], [1.525, 6.895, 11.504], [10.931, 4.713, 2.642], [12.042, 10.34, 2.679], [0.365, 9.495, 13.668], [10.019, 9.328, 5.833], [2.552, 6.262, 0.746], [11.838, 13.531, 14.062], [2.28, 4.27, 2.294], [2.016, 5.406, 4.312], [6.267, 5.054, 1.484], [10.598, 7.598, 0.76], [8.788, 4.039, 6.656], [7.098, 11.855, 5.991], [13.643, 7.514, 5.609], [5.343, 6.305, 12.55], [1.023, 1.025, 4.674], [1.458, 8.576, 8.101]], "Te": [[10.046, 8.694, 9.445], [2.458, 2.712, 13.339], [14.389, 0.893, 8.041], [0.953, 12.099, 11.177], [7.521, 9.659, 13.025], [6.93, 2.718, 0.466], [1.417, 12.895, 8.641], [10.166, 4.113, 12.534], [6.713, 2.0, 4.499], [3.145, 8.371, 3.043], [8.679, 0.269, 12.05], [12.482, 11.705, 10.663], [0.034, 3.258, 10.578], [4.288, 0.627, 13.863], [14.387, 4.775, 13.009], [2.746, 8.57, 13.356]]}}, "structure_relaxed_by_dft": {"cubic_cell_side_angstrom": 14.39, "positions_angstrom": {"As": [[13.016, 3.528, 1.952], [8.318, 7.729, 1.521], [6.671, 3.634, 11.211], [14.389, 10.348, 3.417], [4.47, 4.851, 14.355], [7.818, 8.946, 4.854], [6.392, 11.075, 2.333], [3.265, 1.238, 5.426], [10.552, 11.4, 6.709], [12.0, 4.421, 8.465], [8.966, 2.55, 8.523], [6.643, 11.132, 9.673], [2.406, 13.097, 2.141], [5.421, 11.157, 13.202], [0.515, 6.519, 7.252], [14.109, 8.323, 11.544], [14.033, 5.511, 4.048], [10.907, 0.527, 6.228], [4.638, 7.652, 6.101], [5.438, 13.156, 7.076], [10.806, 2.946, 4.413], [11.832, 7.784, 2.75]], "Se": [[9.761, 0.108, 0.299], [3.163, 1.668, 7.807], [13.278, 6.449, 9.026], [5.528, 7.411, 3.02], [10.318, 5.816, 7.335], [10.895, 12.921, 4.901], [8.646, 6.907, 3.81], [3.815, 9.757, 5.182], [10.869, 8.757, 11.964], [4.686, 11.178, 8.211], [0.125, 12.449, 2.229], [13.268, 3.486, 6.72], [8.496, 5.064, 10.595], [5.99, 12.721, 11.395], [5.325, 1.354, 1.925], [5.58, 4.436, 7.012], [4.745, 5.032, 10.649], [2.379, 13.232, 14.096], [8.83, 1.919, 3.301], [0.852, 1.167, 12.008], [6.091, 9.035, 10.706], [13.941, 6.85, 1.958], [14.163, 11.645, 5.498], [3.489, 13.228, 5.677], [3.374, 4.043, 7.705], [3.62, 7.705, 8.383], [6.766, 2.031, 9.383], [7.351, 12.866, 3.698], [8.545, 10.153, 1.588], [11.764, 11.612, 13.551], [12.873, 10.476, 7.03], [12.309, 6.835, 12.215], [12.574, 2.964, 14.058], [8.711, 0.481, 7.236], [10.646, 1.9, 11.356], [6.901, 8.097, 6.905], [1.699, 1.084, 2.408], [3.312, 10.195, 1.21], [5.659, 4.372, 4.645], [12.238, 1.493, 3.074], [6.341, 12.637, 0.483], [11.98, 0.078, 8.357], [9.711, 11.436, 10.113], [1.62, 6.811, 11.474], [10.986, 4.658, 2.653], [12.191, 10.188, 2.479], [0.359, 9.307, 13.709], [10.114, 9.274, 5.66], [2.595, 6.157, 0.804], [11.974, 13.684, 0.228], [2.358, 4.184, 2.382], [2.04, 5.333, 4.405], [6.386, 4.95, 1.454], [10.602, 7.519, 0.685], [8.769, 4.177, 6.645], [7.071, 11.856, 5.784], [13.518, 7.388, 5.484], [5.304, 6.295, 12.579], [0.996, 1.004, 4.654], [1.507, 8.61, 7.942]], "Te": [[10.367, 9.108, 9.443], [2.412, 2.729, 13.396], [14.372, 1.021, 8.004], [0.34, 11.989, 11.037], [7.406, 9.468, 12.884], [6.936, 2.629, 0.4], [1.247, 12.863, 8.676], [9.993, 4.097, 12.476], [6.551, 1.937, 4.413], [3.218, 8.371, 2.993], [8.954, 0.205, 12.275], [11.952, 12.606, 11.166], [0.071, 3.161, 10.58], [4.258, 0.582, 13.73], [14.315, 4.704, 12.98], [2.764, 8.477, 13.318]]}}, "run_times": ["melt and quench on a learned NEP in LAMMPS, and an anneal on PET-MAD-S 1.6, 6 runs (98 to 102 atoms): 677 to 891 s each on 4 vCPUs (AMD EPYC, Intel Xeon).", "r²SCAN+rVV10 relaxation in VASP, 6 runs (98 to 102 atoms): 1,171 to 3,201 s each on 16 vCPUs (AMD EPYC, Intel Xeon).", "r²SCAN response to a field in VASP, 3 runs (98 to 102 atoms): 1,484 to 3,134 s each on 16 vCPUs (AMD EPYC).", "r²SCAN+rVV10 force constants in VASP, 3 runs (98 to 102 atoms): 444 to 1,125 s each on 16 vCPUs (AMD EPYC, Intel Xeon).", "r²SCAN+rVV10 elastic constants in VASP, 6 runs (98 to 102 atoms): 730 to 1,193 s each on 16 vCPUs (AMD EPYC, Intel Xeon).", "HSE06 levels in VASP, 4 runs (98 to 102 atoms): 212 to 231 s each on 16 vCPUs (AMD EPYC, Intel Xeon).", "r²SCAN optical spectrum in VASP, 4 runs (98 to 102 atoms): 521 to 1,200 s each on 16 vCPUs (AMD EPYC, Intel Xeon).", "r²SCAN response to a field in VASP, with no result: 111 s on 16 vCPUs (AMD EPYC)."]}